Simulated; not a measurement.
{"what": "Decomposition of Rh(cod)Cp in the gas", "formula": "RhC13H17", "abbreviations": {"cod": "1,5-cyclooctadiene, C8H12", "CpH": "cyclopentadiene, C5H6", "Cp": "cyclopentadienyl, C5H5"}, "about": "The first step by which one uncharged molecule falls into two, in the gas, which competes with atomic layer deposition. Routes of several steps, chains of radicals, reactions between molecules and those on surfaces weren't searched, and any of them can be far faster. The molecule is a precursor, a co-reactant or a possible by-product of a cycle that deposits a conductor, and may never have been made. Formulas show which atoms are joined, and no multiple bonds.", "method": {"program": "The DFT code, in Gaussian basis sets, with all electrons and scalar relativity (X2C), but for the values that are marked as in plane waves.", "search": "The learned potential OrbMol-v2 searched each species' shapes, conformers and spins. It also ranked the breaking of every bond outside a ring, and the usual eliminations, in which an atom or group moves through a ring of up to six to another that then leaves. It sought the saddles of up to six with low products. DFT followed the loss of each ligand from a metal, and what the potential found likeliest of the rest. Retro-ene steps, those that break two bonds of a ring, and most within one alkyl group weren't searched.", "structures": "The lowest few forms of each low spin, and the saddles, were relaxed in PBE0-D3(BJ), which also gave the harmonic vibrations. That used x2c-TZVPPall on C and H, and the energies' basis on other atoms.", "energies": "Single points on those structures, each with a search for lower electronic states, in x2c-TZVPPall (quadruple zeta from K on) with added diffuse functions, and with no counterpoise correction. Open shells are unrestricted, and so is a singlet where that lowers it. Each species has the spin that is lowest in ωB97M-V, which is the main method, and a saddle has the molecule's. ωB97M(2) is a double hybrid, which can fail badly for a partly filled d shell.", "CCSD(T)": "On restricted Hartree–Fock orbitals, in x2c-TZVPPall, plus MP2's change on going to x2c-QZVPPall with added diffuse functions. Hf to Hg instead have cc-pwCVTZ-PP and cc-pwCVQZ-PP, with core potentials. The valence is correlated, with any shells just under it. It isn't extrapolated to a complete basis.", "plane_waves": "Four functionals that are used on metals' surfaces are shown for comparison, and enter no rate. They are PAW single points on the same structures and spins, with 10 Å or more between periodic images, and cutoffs centred on 510 or 570 eV. RPBE has no dispersion, and optB88-vdW is close kin to rev-vdW-DF2, so their agreement shows little.", "thermal_terms": "An ideal gas of rigid rotors with unscaled harmonic vibrations, in one conformer. The entropy of modes under about 100 cm⁻¹ is damped by Grimme's formula. All the methods share these terms, and the spin–orbit shift.", "charges_and_bond_orders": "Intrinsic charges come from the DFT code's own form of intrinsic atomic orbitals, and bond orders are Wiberg–Mayer indices in similar orbitals.", "rates": "A channel with a saddle has transition-state theory's rate, with no tunnelling. One without is a rough ceiling, as no path was calculated: the equilibrium constant, times the rate at which its products would rejoin at every collision of hard spheres 5 Å across. That ceiling and kT/h cap every channel. A barrier to rejoining, a change of spin or the need to line up can make the real rate lower by powers of ten. Each is then slowed to 100 Pa of N2 by Lindemann and Hinshelwood's formula, with strong collisions and harmonic states. They're forward rates alone, and an error of 10 kJ/mol changes one 8-fold at 300 °C. The shared entropies' error can be tenfold too, and isn't in the spread."}, "check_against_measurements": "On 25 measured binding enthalpies of neutral ligands (mostly CO on transition metals, and amines and ethers on group 13), ωB97M-V is off by a mean of 13 kJ/mol (12%), and misses the marks that were set beforehand. On 30 measured transition metals' bond enthalpies (nearly all to F, Cl or methyl, and none of them to Zr or Hf), ωB97M-V is off by a mean of 18 kJ/mol (4.8%), and passes the marks that were set beforehand. On 36 measured main-group bond enthalpies (nearly all to H, halogens or alkyls, and none of them to Ga or In), ωB97M-V is off by a mean of 10 kJ/mol (3.1%), and passes the marks that were set beforehand. A check on 9 measured activation energies (of β-hydride elimination from alkyls of B, Al and Ga, and of the decay of SiH4, Si2H6 and GeH4) missed its marks, as only 5 gave a saddle in PBE0. With ωB97M-V added for such saddles, 9 of the same cases give one, and ωB97M-V is off by a mean of 10 kJ/mol (6.3%), and most on Si2H6, whose saddle lies under its products. Its changes between like molecules are 83% off, and too few are clear for a verdict. Those had too few cases like this molecule's fastest channel to check it. Against 5 measured rates of silanes' and aluminium alkyls' eliminations at high pressure, the rates were off by a mean factor of 18.1 in ωB97M-V, 19.8 in PBE0-D3(BJ) and 86.0 in r²SCAN-D4. As free-energy barriers, in ωB97M-V, 8 differences between them of over 0.2 eV (0.68 on average) were 29% off, and 100% had the right sign. So ωB97M-V missed our pass mark (tenfold, with differences under 50% off and 85% right in sign). No transition metal's rate was checked, nor the slowing at low pressure.", "searched": {"starts_of_the_molecule": 42, "channels_ranked_by_the_learned_potential": 8, "saddles_sought": 1, "saddles_that_it_found": 1}, "doubts": ["A cyclic diene can pass its hydrogens to the metal and on to another ligand, or lose them as H2, in several steps, which the total lacks.", "Some of these results are doubtful; see the notes after them."], "channels": [{"reaction": "Rh(cod)Cp → RhCp + cod", "how": "a ligand leaves the metal", "products_less_the_molecule": {"enthalpy_at_298_K_kJ_per_mol": {"ωB97M-V": 332.6, "PBE0-D3(BJ)": 353.7, "r²SCAN-D4": 381.9, "ωB97M(2)": 398.8, "CCSD(T)": 387.7}, "agreement": "They agree on its sign, and span 66 kJ/mol, or 20% of ωB97M-V's.", "the_same_in_plane_waves": {"rev-vdW-DF2": 386.8, "r²SCAN+rVV10": 391.3, "optB88-vdW": 372.5, "RPBE": 295.2}, "spin–orbit_shift_within_those_kJ_per_mol (self-consistent two-component PBE0's)": -0.9, "PBE0-D3(BJ)_entropy_at_298_K_and_1_bar_J_per_mol_K": 204}, "spin": "Reaching the products' lowest spins needs a change of spin, whose crossing wasn't calculated.", "ceiling_on_the_forward_rate_at_300_°C": {"log10_per_s_in_100_Pa_of_N2": {"ωB97M-V": -9.9, "PBE0-D3(BJ)": -11.9, "r²SCAN-D4": -14.4, "ωB97M(2)": -16.0, "CCSD(T)": -15.0}, "in_ωB97M-V": {"at_high_pressure": {"log10_per_s": -9.9, "Arrhenius_energy_kJ_per_mol": 331, "log10_of_the_prefactor_per_s": 20.2}, "log10_of_the_share_of_10_Pa_of_this_reactant_that_this_step_alone_would_split_at_equilibrium": -7.8}}}, {"reaction": "Rh(cod)Cp → Rh(cod) + Cp", "how": "a ligand leaves the metal", "products_less_the_molecule": {"enthalpy_at_298_K_kJ_per_mol": {"ωB97M-V": 388.5, "PBE0-D3(BJ)": 381.9, "r²SCAN-D4": 382.6, "ωB97M(2)": 436.0, "CCSD(T)": 416.5}, "agreement": "They agree on its sign, and span 54 kJ/mol, or 14% of ωB97M-V's.", "the_same_in_plane_waves": {"rev-vdW-DF2": 384.4, "r²SCAN+rVV10": 389.1, "optB88-vdW": 371.7, "RPBE": 310.4}, "spin–orbit_shift_within_those_kJ_per_mol (self-consistent two-component PBE0's)": -0.3, "PBE0-D3(BJ)_entropy_at_298_K_and_1_bar_J_per_mol_K": 206}, "ceiling_on_the_forward_rate_at_300_°C": {"log10_per_s_in_100_Pa_of_N2": {"ωB97M-V": -14.8, "PBE0-D3(BJ)": -14.2, "r²SCAN-D4": -14.3, "ωB97M(2)": -19.2, "CCSD(T)": -17.4}, "in_ωB97M-V": {"at_high_pressure": {"log10_per_s": -14.8, "Arrhenius_energy_kJ_per_mol": 388, "log10_of_the_prefactor_per_s": 20.5}, "log10_of_the_share_of_10_Pa_of_this_reactant_that_this_step_alone_would_split_at_equilibrium": -10.3}}}, {"reaction": "Rh(cod)Cp → Rh(cyclo[CH2CH2CHCHCH2CHCHCH])Cp + H", "how": "a covalent bond breaks", "products_less_the_molecule": {"enthalpy_at_298_K_kJ_per_mol": {"ωB97M-V": 372.2, "PBE0-D3(BJ)": 357.6, "r²SCAN-D4": 350.2, "ωB97M(2)": 374.7, "CCSD(T)": 374.4}, "agreement": "They agree on its sign, and span 24 kJ/mol, or 7% of ωB97M-V's.", "the_same_in_plane_waves": {"rev-vdW-DF2": 360.0, "r²SCAN+rVV10": 350.8, "optB88-vdW": 355.4, "RPBE": 336.7}, "spin–orbit_shift_within_those_kJ_per_mol (self-consistent two-component PBE0's)": -0.1, "PBE0-D3(BJ)_entropy_at_298_K_and_1_bar_J_per_mol_K": 122}, "ceiling_on_the_forward_rate_at_300_°C": {"log10_per_s_in_100_Pa_of_N2": {"ωB97M-V": -16.8, "PBE0-D3(BJ)": -15.5, "r²SCAN-D4": -14.8, "ωB97M(2)": -17.1, "CCSD(T)": -17.0}, "in_ωB97M-V": {"at_high_pressure": {"log10_per_s": -16.8, "Arrhenius_energy_kJ_per_mol": 375, "log10_of_the_prefactor_per_s": 17.4}, "log10_of_the_share_of_10_Pa_of_this_reactant_that_this_step_alone_would_split_at_equilibrium": -11.7}}}, {"reaction": "Rh(cod)Cp → Rh(cyclo[CH2CH2CHCHCH2CHCHCH]) + CpH", "how": "H moves from C to C through a ring of 5 atoms, and the bond between that C and Rh breaks", "products_less_the_molecule": {"enthalpy_at_298_K_kJ_per_mol": {"ωB97M-V": 370.8, "PBE0-D3(BJ)": 372.1, "r²SCAN-D4": 380.2, "ωB97M(2)": 412.6, "CCSD(T)": 387.5}, "agreement": "They agree on its sign, and span 42 kJ/mol, or 11% of ωB97M-V's.", "the_same_in_plane_waves": {"rev-vdW-DF2": 360.1, "r²SCAN+rVV10": 388.7, "optB88-vdW": 348.6, "RPBE": 283.4}, "spin–orbit_shift_within_those_kJ_per_mol (self-consistent two-component PBE0's)": -0.1, "PBE0-D3(BJ)_entropy_at_298_K_and_1_bar_J_per_mol_K": 196}, "saddle": {"notes": "It's the lowest of 16 tries with the learned potential, refined in PBE0-D3(BJ). It was followed downhill to both sides in PBE0-D3(BJ). In ωB97M-V's enthalpy it lies below the separate products.", "over_the_molecule": {"enthalpy_at_298_K_kJ_per_mol": {"ωB97M-V": 361.9, "PBE0-D3(BJ)": 329.6, "r²SCAN-D4": 309.7, "ωB97M(2)": 357.5, "CCSD(T)": 349.2}, "agreement": "They agree on its sign, and span 52 kJ/mol, or 14% of ωB97M-V's.", "the_same_in_plane_waves": {"rev-vdW-DF2": 289.0, "r²SCAN+rVV10": 311.8, "optB88-vdW": 286.7, "RPBE": 293.3}, "spin–orbit_shift_within_those_kJ_per_mol (self-consistent two-component PBE0's)": -0.1, "PBE0-D3(BJ)_entropy_at_298_K_and_1_bar_J_per_mol_K": -5}, "in_PBE0-D3(BJ)": {"imaginary_wavenumber_cm⁻¹": 1482, "breaking": [{"bond": "C–H", "length_Å": 1.527, "PBE0_order": 0.35}, {"bond": "Rh–C", "length_Å": 2.863, "PBE0_order": 0.04}], "forming": [{"bond": "C–H", "length_Å": 1.337, "PBE0_order": 0.51}], "atoms_Å": "Rh 0.000 0.000 0.000; C -1.454 -0.840 -1.298; H -1.958 -1.628 -0.750; C -1.837 0.463 -0.948; H -2.581 0.526 -0.156; C -1.751 1.682 -1.825; H -2.594 1.722 -2.526; H -1.845 2.562 -1.184; C -0.409 1.721 -2.537; H -0.153 2.747 -2.811; H -0.443 1.161 -3.472; C 0.666 1.148 -1.629; H 1.338 1.902 -1.218; C 1.295 -0.104 -1.911; H 2.362 -0.173 -1.701; C 0.714 -1.272 -2.445; H 1.314 -1.880 -3.121; H 1.015 -2.119 -1.209; C -0.791 -1.329 -2.573; H -1.095 -2.364 -2.748; H -1.159 -0.760 -3.434; C 1.868 -0.775 1.362; H 2.474 -0.016 1.838; C 0.534 -1.140 1.761; H -0.009 -0.750 2.610; C 0.115 -2.137 0.877; H -0.814 -2.683 0.953; C 1.268 -2.566 0.024; H 1.436 -3.622 -0.180; C 2.333 -1.713 0.439; H 3.336 -1.737 0.036"}}, "forward_rate_at_300_°C": {"log10_per_s_in_100_Pa_of_N2": {"ωB97M-V": -20.1, "PBE0-D3(BJ)": -17.2, "r²SCAN-D4": -15.4, "ωB97M(2)": -19.7, "CCSD(T)": -19.0}, "in_ωB97M-V": {"at_high_pressure": {"log10_per_s": -20.1, "Arrhenius_energy_kJ_per_mol": 368, "log10_of_the_prefactor_per_s": 13.4}, "log10_of_the_share_of_10_Pa_of_this_reactant_that_this_step_alone_would_split_at_equilibrium": -9.7}}}], "these_channels_together": {"conditions": "10 Pa of the vapour in 100 Pa of N2. In ωB97M-V at 300 °C the fastest is Rh(cod)Cp → RhCp + cod, which has only a ceiling. It's for single molecules, with no oligomer counted.", "fastest_of_them_at_300_°C": {"ωB97M-V": "Rh(cod)Cp → RhCp + cod", "PBE0-D3(BJ)": "Rh(cod)Cp → RhCp + cod", "r²SCAN-D4": "Rh(cod)Cp → Rh(cod) + Cp", "ωB97M(2)": "Rh(cod)Cp → RhCp + cod", "CCSD(T)": "Rh(cod)Cp → RhCp + cod"}, "log10_of_the_ceiling_on_the_forward_rate_per_s": {"100 °C": {"ωB97M-V": -26.1, "PBE0-D3(BJ)": -29.1, "r²SCAN-D4": -31.9, "ωB97M(2)": -35.1, "CCSD(T)": -33.8}, "200 °C": {"ωB97M-V": -16.3, "PBE0-D3(BJ)": -18.7, "r²SCAN-D4": -21.1, "ωB97M(2)": -23.5, "CCSD(T)": -22.4}, "300 °C": {"ωB97M-V": -9.9, "PBE0-D3(BJ)": -11.9, "r²SCAN-D4": -14.0, "ωB97M(2)": -15.9, "CCSD(T)": -15.0}, "400 °C": {"ωB97M-V": -5.5, "PBE0-D3(BJ)": -7.1, "r²SCAN-D4": -8.9, "ωB97M(2)": -10.6, "CCSD(T)": -9.7}}, "spread_across_methods_in_powers_of_ten": {"100 °C": 9.0, "200 °C": 7.2, "300 °C": 6.0, "400 °C": 5.1}, "°C_at_which_the_ceiling_on_the_forward_rate_reaches_0.01_per_s": {"ωB97M-V": 505, "PBE0-D3(BJ)": 555, "r²SCAN-D4": 605, "ωB97M(2)": 665, "CCSD(T)": 635}, "°C_at_which_Rh(cod)Cp → RhCp + cod_alone_would_split_1%_of_10_Pa_of_its_reactant_at_equilibrium": {"ωB97M-V": 655, "PBE0-D3(BJ)": 715, "r²SCAN-D4": 795, "ωB97M(2)": "over 800", "CCSD(T)": "over 800"}}, "species": [{"species": "Rh(cod)Cp", "spin_in_ωB97M-V": "singlet", "spins_relaxed_in_DFT": ["singlet"], "in_PBE0-D3(BJ)": {"ligands": [{"ligand": "cod", "count": 1, "distances_Å": {"Rh–C": [2.096, 2.099, 2.107, 2.109]}, "summed_bond_order": 2.04, "intrinsic_charge_e": -0.32}, {"ligand": "Cp", "count": 1, "distances_Å": {"Rh–C": [2.214, 2.227, 2.255, 2.278, 2.282]}, "summed_bond_order": 1.06, "intrinsic_charge_e": -0.39}], "centre's_charge_e": {"intrinsic": 0.72, "Bader": 0.48}, "dipole_moment_D": 0.1, "highest_filled_level_eV": -5.48, "orbital_gap_eV": 5.19, "zero_point_energy_kJ_per_mol": 702.2, "entropy_at_298_K_J_per_mol_K": 459, "atoms_Å": "Rh 0.000 0.000 0.000; C -1.826 -0.361 -0.991; H -2.358 -1.144 -0.458; C -1.840 0.922 -0.396; H -2.395 1.019 0.534; C -1.676 2.217 -1.150; H -2.599 2.475 -1.689; H -1.524 3.008 -0.412; C -0.477 2.182 -2.094; H -0.069 3.189 -2.211; H -0.777 1.866 -3.096; C 0.609 1.258 -1.577; H 1.531 1.751 -1.285; C 0.718 -0.096 -1.970; H 1.718 -0.524 -1.957; C -0.242 -0.802 -2.894; H -0.069 -0.506 -3.938; H -0.021 -1.870 -2.840; C -1.697 -0.576 -2.487; H -2.300 -1.438 -2.783; H -2.122 0.279 -3.017; C 0.732 0.551 2.060; H 0.692 1.554 2.453; C -0.286 -0.436 2.152; H -1.238 -0.316 2.646; C 0.196 -1.648 1.567; H -0.340 -2.583 1.513; C 1.472 -1.390 1.045; H 2.098 -2.090 0.515; C 1.794 -0.022 1.320; H 2.719 0.468 1.055"}}, {"species": "RhCp", "spin_in_ωB97M-V": "triplet", "spins_relaxed_in_DFT": ["singlet", "triplet", "quintet"], "other_low_spins'_electronic_energies_over_it_kJ_per_mol": {"broken-symmetry singlet": {"ωB97M-V": 24.6, "PBE0-D3(BJ)": 25.8, "r²SCAN-D4": 23.4, "ωB97M(2)": 23.0}}, "in_PBE0-D3(BJ)": {"ligands": [{"ligand": "Cp", "count": 1, "distances_Å": {"Rh–C": [2.23, 2.23, 2.231, 2.232, 2.232]}, "summed_bond_order": 1.6, "intrinsic_charge_e": -0.48}], "centre's_charge_e": {"intrinsic": 0.48, "Bader": 0.31}, "atoms_Å": "Rh 0.000 0.000 0.000; C 1.788 0.276 -1.304; H 2.760 -0.147 -1.107; C 0.752 -0.328 -2.074; H 0.802 -1.290 -2.560; C -0.344 0.581 -2.127; H -1.268 0.428 -2.662; C 0.014 1.746 -1.390; H -0.592 2.631 -1.269; C 1.331 1.558 -0.881; H 1.897 2.273 -0.305"}}, {"species": "cod", "spin_in_ωB97M-V": "singlet", "in_PBE0-D3(BJ)": {"bond_lengths_Å": {"C–H": [1.09, 1.1], "C–C": [1.33, 1.5, 1.53]}, "atoms_Å": "C 0.000 0.000 0.000; H 0.542 -0.604 -0.724; C 0.739 0.800 0.763; H 1.810 0.787 0.573; C 0.301 1.754 1.836; H -0.476 1.320 2.462; H 1.148 1.934 2.502; C -0.153 3.109 1.292; H 0.690 3.571 0.765; H -0.362 3.780 2.135; C -1.325 3.129 0.363; H -1.431 4.064 -0.181; C -2.238 2.197 0.105; H -2.987 2.454 -0.639; C -2.364 0.813 0.674; H -3.401 0.489 0.560; H -2.170 0.803 1.745; C -1.480 -0.214 -0.034; H -1.699 -1.211 0.370; H -1.780 -0.263 -1.087"}}, {"species": "Rh(cod)", "spin_in_ωB97M-V": "doublet", "spins_relaxed_in_DFT": ["doublet"], "in_PBE0-D3(BJ)": {"ligands": [{"ligand": "cod", "count": 1, "distances_Å": {"Rh–C": [2.104, 2.104, 2.113, 2.113]}, "summed_bond_order": 2.14, "intrinsic_charge_e": -0.33}], "centre's_charge_e": {"intrinsic": 0.33, "Bader": 0.21}, "atoms_Å": "Rh 0.000 0.000 0.000; C -1.992 -0.675 0.064; H -2.659 0.176 0.195; C -1.476 -0.887 -1.225; H -1.770 -0.178 -1.996; C -0.995 -2.237 -1.714; H -1.207 -2.333 -2.780; H -1.574 -3.022 -1.224; C 0.512 -2.474 -1.489; H 1.062 -2.093 -2.353; H 0.710 -3.554 -1.459; C 1.070 -1.792 -0.267; H 2.136 -1.572 -0.311; C 0.472 -1.799 1.004; H 1.116 -1.573 1.852; C -0.798 -2.560 1.320; H -0.756 -2.922 2.349; H -0.845 -3.452 0.692; C -2.080 -1.722 1.144; H -2.294 -1.204 2.082; H -2.932 -2.393 0.969"}}, {"species": "Cp", "spin_in_ωB97M-V": "doublet", "in_PBE0-D3(BJ)": {"bond_lengths_Å": {"C–H": [1.08], "C–C": [1.36, 1.37, 1.42, 1.44, 1.47]}, "atoms_Å": "C 0.000 0.000 0.000; H 0.212 0.166 -1.048; C 0.111 0.969 1.029; H 0.420 1.994 0.902; C -0.247 0.355 2.200; H -0.275 0.806 3.182; C -0.596 -1.044 1.906; H -0.916 -1.769 2.640; C -0.442 -1.245 0.572; H -0.614 -2.160 0.027"}}, {"species": "Rh(cyclo[CH2CH2CHCHCH2CHCHCH])Cp", "spin_in_ωB97M-V": "doublet", "spins_relaxed_in_DFT": ["doublet"], "in_PBE0-D3(BJ)": {"ligands": [{"ligand": "cyclo[CH2CH2CHCHCH2CHCHCH]", "count": 1, "distances_Å": {"Rh–C": [2.096, 2.12, 2.138, 2.231]}, "summed_bond_order": 1.79, "intrinsic_charge_e": -0.34}, {"ligand": "Cp", "count": 1, "distances_Å": {"Rh–C": [2.212, 2.25, 2.264, 2.266, 2.269]}, "summed_bond_order": 1.12, "intrinsic_charge_e": -0.37}], "centre's_charge_e": {"intrinsic": 0.72, "Bader": 0.49}, "atoms_Å": "Rh 0.000 0.000 0.000; C -1.737 1.277 0.572; H -2.160 1.785 -0.291; C -1.166 2.100 1.552; H -1.154 3.170 1.383; C -0.287 1.522 2.616; H -0.849 1.090 3.451; H 0.324 2.316 3.050; C 0.626 0.484 1.987; H 1.668 0.779 1.928; C 0.344 -0.890 1.893; H 1.206 -1.546 1.793; C -0.892 -1.562 2.433; H -0.828 -1.681 3.523; H -0.923 -2.572 2.017; C -2.155 -0.815 2.022; H -2.995 -1.511 1.967; H -2.433 -0.072 2.771; C -1.980 -0.131 0.675; H -2.615 -0.528 -0.112; C 1.416 0.808 -1.573; H 1.908 1.764 -1.491; C 0.162 0.558 -2.174; H -0.476 1.292 -2.641; C -0.105 -0.846 -2.098; H -0.978 -1.343 -2.489; C 0.973 -1.461 -1.437; H 1.076 -2.513 -1.223; C 1.892 -0.431 -1.063; H 2.827 -0.582 -0.545"}}, {"species": "H", "spin_in_ωB97M-V": "doublet"}, {"species": "Rh(cyclo[CH2CH2CHCHCH2CHCHCH])", "spin_in_ωB97M-V": "singlet", "spins_relaxed_in_DFT": ["singlet", "triplet"], "other_low_spins'_electronic_energies_over_it_kJ_per_mol": {"triplet": {"ωB97M-V": 12.2, "PBE0-D3(BJ)": 10.0, "r²SCAN-D4": 7.7, "ωB97M(2)": 18.5}}, "in_PBE0-D3(BJ)": {"ligands": [{"ligand": "cyclo[CH2CH2CHCHCH2CHCHCH]", "count": 1, "distances_Å": {"Rh–C": [1.988, 2.016, 2.046]}, "summed_bond_order": 2.21, "intrinsic_charge_e": -0.22}], "centre's_charge_e": {"intrinsic": 0.23, "Bader": 0.19}, "atoms_Å": "Rh 0.000 0.000 0.000; C 1.563 -1.613 -1.855; H 1.358 -2.232 -2.728; C 0.582 -1.745 -0.754; H -0.330 -2.235 -1.118; C 1.022 -2.334 0.600; H 0.359 -3.139 0.920; H 2.045 -2.726 0.582; C 0.847 -1.106 1.457; H 0.293 -1.167 2.390; C 1.680 0.015 1.167; H 1.623 0.838 1.881; C 3.043 -0.102 0.510; H 3.719 0.581 1.032; H 3.442 -1.107 0.677; C 3.145 0.209 -0.981; H 2.641 1.164 -1.182; H 4.200 0.380 -1.214; C 2.630 -0.816 -1.948; H 3.188 -0.873 -2.878"}}, {"species": "CpH", "spin_in_ωB97M-V": "singlet", "in_PBE0-D3(BJ)": {"bond_lengths_Å": {"C–H": [1.08, 1.1], "C–C": [1.34, 1.46, 1.49]}, "atoms_Å": "C 0.000 0.000 0.000; H 0.325 -0.948 -0.406; C 0.649 1.281 -0.261; H 1.522 1.412 -0.886; C -0.007 2.250 0.396; H 0.232 3.304 0.401; C -1.150 1.647 1.142; H -2.112 2.072 0.831; H -1.077 1.830 2.221; C -1.049 0.194 0.814; H -1.726 -0.560 1.188"}}], "relaxed_again_in_plane_waves": {"method": "From the same search, relaxed in rev-vdW-DF2 with the spin held, and with vibrations by finite differences. Its entropy is harmonic, at 1 bar, with softer modes raised to 50 cm⁻¹.", "species": [{"species": "Rh(cod)Cp", "in_rev-vdW-DF2": {"spin": "singlet", "entropy_at_298_K_J_per_mol_K": 459, "wavenumbers_cm⁻¹_(imaginary_as_negative)": "10 95 125 160 169 241 256 284 313 326 348 385 392 474 479 502 571 574 589 677 687 746 760 767 792 805 810 812 819 825 857 862 871 872 878 948 958 966 976 986 994 1001 1036 1039 1060 1072 1103 1137 1157 1167 1193 1217 1228 1241 1280 1284 1312 1312 1333 1344 1346 1348 1393 1413 1425 1425 1437 1438 1441 1466 2881 2882 2940 2947 2952 2952 2975 2982 3003 3004 3023 3026 3126 3127 3140 3151 3158"}}]}, "notes_on_the_results": {"doubts": ["The fastest channel, Rh(cod)Cp → RhCp + cod, needs a change of spin, so its real rate may be lower by many powers of ten.", "ωB97M-V's energy of Rh(cod)Cp → RhCp + cod is 55 kJ/mol below CCSD(T)'s 396 (both electronic), so the main value is unsure.", "ωB97M-V's energy of Rh(cod)Cp → Rh(cod) + Cp is 28 kJ/mol below CCSD(T)'s 434 (both electronic), so the main value is unsure.", "The energy of Rh(cod)Cp → Rh(cod) + Cp by ωB97M(2) lies 48 kJ/mol outside the other functionals' 400 to 406 (all electronic). Either side may be wrong.", "In ωB97M-V the triplet of Rh(cyclo[CH2CH2CHCHCH2CHCHCH]) is only 12 kJ/mol higher, which is too little to be sure of its spin."]}, "run_times": ["search over shapes, conformers and spins, with the learned potential OrbMol-v2, 2 runs (30 to 31 atoms): 127 to 277 s each on 16 vCPUs (AMD EPYC, Intel Xeon).", "rev-vdW-DF2 relaxations and vibrations in plane waves, in the DFT code (31 atoms): 1,556 s on 16 vCPUs (AMD EPYC).", "single points in four functionals in plane waves, in the DFT code, 4 runs (30 to 31 atoms): 81 to 132 s each on 16 vCPUs (AMD EPYC).", "PBE0-D3(BJ) relaxations and vibrations, in the DFT code, 2 runs (30 to 31 atoms): 255 to 369 s each on 16 vCPUs (AMD EPYC).", "single points in four functionals, with PBE0's charges and bond orders, in the DFT code, 3 runs (30 to 31 atoms): 253 to 404 s each on 16 vCPUs (AMD EPYC).", "survey of the ways to fall apart, with the learned potential OrbMol-v2 (31 atoms): 82 s on 16 vCPUs (AMD EPYC).", "PBE0 single points without and with spin–orbit coupling, in the DFT code, 3 runs (30 to 31 atoms): 21 to 110 s each on 16 vCPUs (AMD EPYC).", "CCSD(T) in a triple-zeta basis, and MP2 in a quadruple-zeta one, in the DFT code, 4 runs (21 to 31 atoms): 101 to 594 s each on one H200.", "search over shapes, conformers and spins, with the learned potential OrbMol-v2, 6 runs (10 to 21 atoms): 18 to 150 s each on 4 vCPUs (AMD EPYC, Intel Xeon).", "PBE0-D3(BJ) relaxations and vibrations, in the DFT code, 4 runs (1 to 11 atoms): 3 to 727 s each on 4 vCPUs (AMD EPYC).", "single points in four functionals, with PBE0's charges and bond orders, in the DFT code, 5 runs (1 to 11 atoms): 4 to 494 s each on 4 vCPUs (AMD EPYC).", "PBE0 single points without and with spin–orbit coupling, in the DFT code, 4 runs (1 to 11 atoms): 4 to 120 s each on 4 vCPUs (AMD EPYC).", "CCSD(T) in a triple-zeta basis, and MP2 in a quadruple-zeta one, in the DFT code, 2 runs (11 to 20 atoms): 229 to 504 s each on 16 vCPUs (AMD EPYC).", "single points in four functionals in plane waves, in the DFT code, 7 runs (1 to 21 atoms): 71 to 151 s each on 8 vCPUs (AMD EPYC).", "PBE0-D3(BJ) relaxations and vibrations, in the DFT code, 3 runs (20 to 21 atoms): 38 to 934 s each on 8 vCPUs (AMD EPYC).", "single points in four functionals, with PBE0's charges and bond orders, in the DFT code, 4 runs (20 to 21 atoms): 87 to 856 s each on 8 vCPUs (AMD EPYC, Intel Xeon).", "PBE0 single points without and with spin–orbit coupling, in the DFT code, 3 runs (20 to 21 atoms): 6 to 182 s each on 8 vCPUs (AMD EPYC).", "CCSD(T) in a triple-zeta basis, and MP2 in a quadruple-zeta one, in the DFT code, 2 runs (10 to 11 atoms): 31 to 84 s each on 8 vCPUs (AMD EPYC).", "CCSD(T) in a triple-zeta basis, and MP2 in a quadruple-zeta one, in the DFT code (1 atoms): 2 s on 4 vCPUs (AMD EPYC).", "search for a saddle point, with the learned potential OrbMol-v2 (31 atoms): 471 s on 16 vCPUs (AMD EPYC).", "CCSD(T) in a triple-zeta basis, and MP2 in a quadruple-zeta one, in the DFT code (20 atoms): 619 s on 32 vCPUs (Intel Xeon).", "PBE0-D3(BJ) saddle search and vibrations, in the DFT code (31 atoms): 630 s on 16 vCPUs (AMD EPYC)."]}